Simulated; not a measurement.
{"formula": "NiTeO4", "space_group": "Imma", "property": "effective masses", "method": {"name": "r²SCAN+U+rVV10 without spin–orbit coupling or phonons, as the bare bands' conductivity masses, averaged over each edge's carriers at 300 K", "program": "The DFT code and BoltzTraP2 26.3.1", "known_error": "We have no test on magnets, whose masses depend strongly on the functional and the U."}, "notes": ["The layers lie in the ab plane.", "A carrier's mass is the harmonic mean over directions.", "The distance to the next band is the least at one k-point, among the states within 0.1 eV of the edge.", "The moments are held in their order, which a real crystal may have lost at 300 K. Another order, even of nearly the same energy, can halve or double a heavy mass.", "Values are capped at 50 mₑ. A heavier mass is only rough, and the interpolation's noise can make it far too light.", "These masses can depend strongly on the U, and with the same U two codes differed by a quarter in one of our tests. Real carriers in such a crystal may hop as small polarons, which are left out.", "The remaining notes are on the crystal's structure and ground state.", "In our tests on oxides of divalent Mn or Ni, the gap in r²SCAN with a U was mostly too narrow, by up to 1.8 eV.", "r²SCAN+U+rVV10 can choose the wrong magnetic order, or give one to a crystal that really has none."], "caution": "Some of these results are doubtful; see the notes after them.", "values": {"electron_mass_mₑ": 0.4, "electron_masses_by_direction_mₑ": {"along a": 0.31, "along b": 0.37, "along c": 0.64}, "electron_mass_within_layers_mₑ": 0.33, "electron_density_of_states_mass_mₑ": 0.41, "effective_density_of_conduction_states_at_300_K_per_cm3": 6.5e+18, "distance_to_the_next_conduction_band_of_its_spin_eV": 0.91, "hole_mass_mₑ": 2.2, "hole_masses_by_direction_mₑ": {"along b": 1.2, "along a": 1.9, "along c": "over 50"}, "hole_mass_within_layers_mₑ": 1.5, "hole_density_of_states_mass_mₑ": 3.1, "effective_density_of_valence_states_at_300_K_per_cm3": 1.4e+20, "distance_to_the_next_valence_band_of_its_spin_eV": 0.06}, "structure": {"cell": {"a": 3.039, "b": 6.268, "c": 16.761}, "sites": [["Ni", "4e", 0, 0.25, 0.0918], ["Te", "4e", 0, 0.25, 0.6075], ["O", "4e", 0, 0.25, 0.8195], ["O", "4e", 0, 0.25, 0.9713], ["O", "8h", 0, 0.0494, 0.3945]], "relaxed_in": "r²SCAN+U+rVV10 (U = 2.4 eV on Ni)", "starting_structure": "a calculated one from the Open Quantum Materials Database"}, "ground_state": {"method": "r²SCAN+U+rVV10", "program": "dft", "energy_above_hull_meV_per_atom": 119, "magnetic_order": "antiferromagnetic"}, "notes_on_the_results": {"notes": ["Holes: 1.20 mₑ along b, 1.92 along a and 58 along c, with a harmonic mean of 2.19. Within the layers the mass runs from 1.20 mₑ along b to 1.92 along a, with a harmonic mean of 1.48. Their density-of-states mass, with all bands and valleys, is 3.11 mₑ. At the edge's own wavevector, the next band of its spin lies 0.12 eV lower. Among the states within 0.1 eV of the edge, that vertical distance falls to about 0.06 eV.", "The gap of these bands, 1.44 eV, is well under HSE06's, 2.44, but HSE06 can overstate the gaps of such compounds, so either may be the nearer.", "The magnetic cell is twice as large as the crystal's primitive cell. That folds the bands, so the next band can be the same one, brought from another wavevector.", "The remaining notes are on the crystal's structure and ground state.", "The crystal lies 119 meV per atom above another structure of this formula, one from the Materials Project in space group P2_1/c."]}, "run_times": {"this_property": ["r²SCAN+U+rVV10 single point with band energies, 6 runs (24 atoms, 120 k-points, spin-polarised): from 18 s (bands at 63 k-points) to 80 s (bands at 320 k-points) on 16 vCPUs (AMD EPYC), summing to 4.5 min.", "BoltzTraP2, band interpolation and Boltzmann transport (24 atoms, 10 bands, 629 irreducible k-points): 28 s on 4 vCPUs (Intel Xeon).", "Together these used 74 vCPU-minutes."]}}